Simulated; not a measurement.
{"formula": "Ti2MoNi", "space_group": "P4/mmm", "property": "optical response and colour of a metal", "method": {"name": "r²SCAN", "program": "dft", "known_error": "In our tests on 21 metals, its reflectance near 633 nm missed the measured one by 4 percentage points in the median, but by 19 to 28 in copper, TiN and AuAl₂, and in an earlier test by 38 in VN."}, "notes": ["The spectrum is that of independent particles, without local fields or spin–orbit coupling. The free electrons' damping isn't calculated, but taken as 0.1 eV. The transitions between bands are smeared by 0.1 eV, and their lifetimes, which would smooth peaks and dips, are left out.", "A reflectance is a flat surface's at normal incidence, and the colour is that of its mirror reflection in daylight. They and ε are means over polarisations. The film is free-standing and has that mean ε, and the sunlight is AM1.5G. The sphere is far smaller than the wavelength, and a value for a range is a mean over photon energy.", "The lowest plasmon is taken as the first energy at which ε₁ rises through zero with an ε₂ under 2, or under 5 if that zero is sharp. The strongest peak of energy loss can lie far higher. Over 8 eV ε₁ often grazes zero, so the plasmon can be many eV wide, and another zero could have counted. Its energy hasn't been tested against measurement."], "structure": {"cell": {"a": 3.111, "c": 6.025}, "sites": [["Ti", "2g", 0, 0, 0.2521], ["Mo", "1c", 0.5, 0.5, 0], ["Ni", "1d", 0.5, 0.5, 0.5]], "relaxed_in": "r²SCAN", "starting_structure": "a calculated one from the Open Quantum Materials Database"}, "values": {"unscreened_plasma_energy_of_free_electrons_eV": 4.61, "least_unscreened_plasma_energy_over_polarisations_eV": 4.02, "polarisation_of_plasmon_and_onset": "across c", "lowest_plasmon_eV": 12.04, "interband_onset_eV": null, "reflectance_percent": {"450 nm": 55, "550 nm": 64, "633 nm": 62, "650 nm": 61}, "permittivity_at_633_nm": {"ε1": 2.0, "ε2": 35}, "interband_ε2": {"0.5 eV": 83, "0.75 eV": 64, "1 eV": 46, "1.25 eV": 33, "1.5 eV": 29, "2 eV": 35, "3 eV": 19, "5 eV": 13}, "colour_CIELAB": {"L*": 83, "a*": -1, "b*": 6, "C*": 7}, "sunlight_absorbed_by_an_opaque_piece_percent": 37, "daylight_through_a_10_nm_film_percent": 15, "width_of_hyperbolic_range_eV": 0.0, "absorption_of_a_small_sphere_in_water_um2_per_um3": {"400 to 700 nm": 11, "700 to 1350 nm": 4.1}, "mean_interband_ε2_from_800_to_2500_nm": 49}, "ground_state": {"method": "r²SCAN", "program": "dft", "energy_above_hull_meV_per_atom": 21, "magnetic_order": "none"}, "notes_on_the_results": {"notes": ["The free electrons' plasma energy is 4.61 eV (4.9 across c and 4.0 along c). The plasmon is given for light polarised across c, where the crystal conducts best. That polarisation's ε₁ first rises through zero at 1.49 eV, but with an ε₂ of 31 that is too damped to count as a plasmon. The lowest zero that is sharp, or has little loss, is the plasmon at 12.04 eV.", "For light polarised across c, the ε₂ of the transitions between bands is already over 1 at 0.3 eV, the lowest energy that is looked at, so no onset is given. A clear window, in which it stays under 1 just above the plasmon, is looked for only where the plasmon lies under 5 eV.", "At 633 nm, by axis, ε is −0.27 + 35i across c and 6.4 + 35i along c. Depending on the polarisation, it reflects 62% across c and 60% along c, a contrast of 2 points.", "The absorption of a small sphere of it in water has no strong, clear peak between 0.5 and 5 eV, but rises to 39 μm² per μm³ by 5 eV. The sphere's plasmon needs ε₁ near −3.5 and a small ε₂.", "From 2.38 eV to 3.50 eV, ε₁ is negative for one polarisation and positive for another, and that is the widest of several such stretches. But to count as hyperbolic it has to be larger in size than ε₂ in both, and no such range is 0.05 eV wide. Within that stretch it comes nearest at 3.24 eV, where ε is −2.3 + 18i across c and 4.1 + 20i along c.", "The remaining notes are on the crystal's structure and ground state.", "The crystal lies 21 meV per atom above another structure of this formula, one from the Materials Project in space group Fm-3m."]}, "run_times": {"this_property": ["r²SCAN single point with independent-particle optics (4 atoms, 980 k-points, 245-point k-mesh for the optics, 68 bands, k·p interpolation between the k-points): 53 s on 4 vCPUs (Intel Xeon)."]}}